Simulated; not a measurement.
{"formula": "Sc2Rh5SnSi2", "space_group": "P4/mbm", "property": "optical response and colour of a metal", "method": {"name": "r²SCAN", "program": "dft", "known_error": "In our tests on 21 metals, its reflectance near 633 nm missed the measured one by 4 percentage points in the median, but by 19 to 28 in copper, TiN and AuAl₂, and in an earlier test by 38 in VN."}, "notes": ["The spectrum is that of independent particles, without local fields or spin–orbit coupling. The free electrons' damping isn't calculated, but taken as 0.1 eV. The transitions between bands are smeared by 0.1 eV, and their lifetimes, which would smooth peaks and dips, are left out.", "A reflectance is a flat surface's at normal incidence, and the colour is that of its mirror reflection in daylight. They and ε are means over polarisations. The film is free-standing and has that mean ε, and the sunlight is AM1.5G. The sphere is far smaller than the wavelength, and a value for a range is a mean over photon energy. The dip is the lowest clear local minimum from 390 to 750 nm, and its place is only rough.", "The lowest plasmon is taken as the first energy at which ε₁ rises through zero with an ε₂ under 2, or under 5 if that zero is sharp. The strongest peak of energy loss can lie far higher. Over 8 eV ε₁ often grazes zero, so the plasmon can be many eV wide, and another zero could have counted. Its energy hasn't been tested against measurement."], "values": {"unscreened_plasma_energy_of_free_electrons_eV": 4.03, "least_unscreened_plasma_energy_over_polarisations_eV": 2.06, "polarisation_of_plasmon_and_onset": "along c", "lowest_plasmon_eV": 18.52, "interband_onset_eV": null, "reflectance_percent": {"450 nm": 44, "550 nm": 48, "633 nm": 50, "650 nm": 50}, "permittivity_at_633_nm": {"ε1": 6.7, "ε2": 15}, "dip_in_reflectance": {"wavelength_nm": 420, "reflectance_percent": 42}, "interband_ε2": {"0.5 eV": 41, "0.75 eV": 28, "1 eV": 22, "1.25 eV": 19, "1.5 eV": 16, "2 eV": 16, "3 eV": 14, "5 eV": 8.6}, "colour_CIELAB": {"L*": 75, "a*": 1, "b*": 6, "C*": 6}, "sunlight_absorbed_by_an_opaque_piece_percent": 46, "daylight_through_a_10_nm_film_percent": 27, "width_of_hyperbolic_range_eV": 0.0, "absorption_of_a_small_sphere_in_water_um2_per_um3": {"400 to 700 nm": 15, "700 to 1350 nm": 4.7}, "mean_interband_ε2_from_800_to_2500_nm": 23}, "structure": {"cell": {"a": 9.442, "c": 3.495}, "sites": [["Sc", "4g", 0.1743, 0.6743, 0], ["Rh", "2c", 0, 0.5, 0.5], ["Rh", "8j", 0.0718, 0.2139, 0.5], ["Sn", "2a", 0, 0, 0], ["Si", "4g", 0.3768, 0.8768, 0]], "relaxed_in": "r²SCAN", "starting_structure": "a calculated one from the Alexandria database"}, "ground_state": {"method": "r²SCAN", "program": "dft", "energy_above_hull_meV_per_atom": 21, "magnetic_order": "none"}, "notes_on_the_results": {"notes": ["The free electrons' plasma energy is 4.03 eV (2.1 across c and 6.3 along c). The plasmon is given for light polarised along c, where the crystal conducts best. That polarisation's ε₁ first rises through zero at 2.45 eV, but with an ε₂ of 8.5 that is too damped to count as a plasmon. The lowest zero that is sharp, or has little loss, is the plasmon at 18.52 eV.", "For light polarised along c, the ε₂ of the transitions between bands is already over 1 at 0.3 eV, the lowest energy that is looked at, so no onset is given. A clear window, in which it stays under 1 just above the plasmon, is looked for only where the plasmon lies under 5 eV.", "At 633 nm, by axis, ε is 13 + 18i across c and −4.9 + 9.9i along c. Depending on the polarisation, it reflects 47% across c and 55% along c, a contrast of 8 points.", "The absorption of a small sphere of it in water has no strong, clear peak between 0.5 and 5 eV, but rises to 57 μm² per μm³ by 5 eV. The sphere's plasmon needs ε₁ near −3.5 and a small ε₂.", "From 0.65 eV to 2.44 eV, ε₁ is negative for one polarisation and positive for another, and that is the widest of several such stretches. But to count as hyperbolic it has to be larger in size than ε₂ in both, and no such range is 0.05 eV wide. Within that stretch it comes nearest at 1.88 eV, where ε is 12 + 17i across c and −7.0 + 9.4i along c."]}, "run_times": {"this_property": ["r²SCAN single point with independent-particle optics (20 atoms, 224 k-points, 112-point k-mesh for the optics, 299 bands, k·p interpolation between the k-points): 5.7 min on 4 vCPUs (Intel Xeon)."]}}